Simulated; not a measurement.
{"formula": "SrCu2GeSe4", "space_group": "Ama2", "property": "point defect", "of": {"defect": "F on Se's site", "site": ["Se", "4b", 0.25, 0.0522, 0.2451]}, "method": {"name": "HSE06 supercell at one k-point, with the atoms held where r²SCAN left them after a search in PBEsol, and corrected for its size", "program": "VASP 6.6.1, with our DFT code for the band gap and the permittivities, and pydefect 0.10.1 for the correction"}, "notes": ["Only the nearest neighbours are listed, so longer bonds may be left out.", "The remaining notes are on the crystal's structure and ground state.", "r²SCAN puts Cu's and Ag's filled d levels too high, so such a compound's gap is typically 0.6 to 1.1 eV too narrow, and can close."], "caution": "Some of these results are doubtful; see the notes after them.", "values": {"host_band_gap_eV": 1.7, "stable_charges": [1, -1], "transition_levels": [{"charges": "+1/-1", "above_valence_band_eV": 1.0, "below_conduction_band_eV": 0.7}]}, "structure": {"cell": {"a": 10.763, "b": 10.816, "c": 6.57}, "sites": [["Sr", "4a", 0, 0, 0], ["Cu", "8c", 0.1301, 0.2189, 0.4054], ["Ge", "4b", 0.25, 0.3536, 0.903], ["Se", "4b", 0.25, 0.0522, 0.2451], ["Se", "4b", 0.25, 0.3934, 0.2587], ["Se", "8c", 0.0765, 0.2471, 0.7589]], "relaxed_in": "r²SCAN", "starting_structure": "a calculated one from the Materials Project"}, "ground_state": {"method": "r²SCAN", "program": "our DFT code", "energy_above_hull_meV_per_atom": 12, "magnetic_order": "none"}, "notes_on_the_results": {"notes": ["Charges from +1 to −1 were calculated, in a supercell of 48 atoms whose images lie 10.8 Å apart. There, at one mean-value k-point, away from Γ, VASP relaxed 14 defect structures with PBEsol, and then, with r²SCAN, the best at each charge that the defect held. A relaxation stops, often at its first step in the second functional, once it is predicted to gain under 4 meV more in the first or 8 meV in the second, and that gain is counted. One that runs out of steps may have up to 50 meV left. The size correction (after Kumagai and Oba) uses a static permittivity of 11.5 to 12.7 by axis. Of three sites it is on the one that is lowest at a charge of +1, by 0.06 and 0.07 eV in PBEsol. Its other charges were started only there, and on another site its levels may differ.", "VASP then ran HSE06 on three of the defect's structures and on the perfect cell, with the atoms held. Those are the states that were stable in r²SCAN or might become so, and the hybrid hasn't tested any other charge. The valence-band top is the perfect cell's highest level, moved by r²SCAN's step from its k-point to the true top, and the gap of 1.7 eV is HSE06's by our DFT code.", "As the Fermi level rises through the gap, the defect's charge goes from +1 to −1. (+1/−1) lies 1.00 eV above the valence-band top and 0.70 eV below the conduction-band bottom. It takes more than one electron at once (negative U), and there the charge 0 lies 0.37 eV higher.", "Counting from the valence-band top, the study from r²SCAN's energies, in the same gap, has (+1/−1) at 0.92 eV.", "At a charge of +1, it has 1 Ge at 1.88 Å and 1 Sr at 2.63 Å, where Se had 1 Ge at 2.39 Å, 2 Cu at 2.45 Å and 2 Sr at 3.19 Å (of which 1 Sr is now 3.66 Å away and 2 Cu are now 3.14 to 3.51 Å away), and lies 0.8 Å off the site. At a charge of −1, it has 2 Sr at 2.41 Å, 1 Ge at 2.83 Å and 1 Se at 2.91 Å, where Se had 1 Ge at 2.39 Å, 2 Cu at 2.45 Å and 2 Sr at 3.19 Å (of which 2 Cu are now 3.22 to 3.25 Å away), and lies 1.2 Å off the site.", "Not every starting structure settled in the search for a distortion that traps an electron at a charge of +1, so a lower state at a charge of 0 may have been missed."], "on_the_method": {"known_error": "Twenty donors' levels were 0.13 eV from measured ones on average, but the eight deeper than 0.1 eV were 0.3 off and the worst 1.2."}}, "run_times": {"this_property": ["Our DFT code, r²SCAN single point (16 atoms, 32 k-points): 11 s on 4 vCPUs (Intel Xeon 6975P-C).", "Our DFT code, HSE06 single point with band energies (16 atoms, 63 k-points, bands at 3 k-points): 6.8 min on 16 vCPUs (Intel Xeon).", "Our DFT code, r²SCAN single point with band energies (16 atoms, 63 k-points, bands at 4 k-points): 29 s on 4 vCPUs (Intel Xeon).", "Our DFT code, r²SCAN DFPT Γ-point phonons, permittivity and Born charges with their ground state (16 atoms, 75 k-points, 320-point k-mesh for the density and further k-points of its own for the field's response): 8.2 min on 16 vCPUs (AMD EPYC).", "pydefect, finite-size charge corrections, 23 runs: 2 to 4 s each on 4 vCPUs, summing to 62 s.", "Its runs, timed or not, include those on the perfect crystal, and the semilocal search for the defect's structures."]}}